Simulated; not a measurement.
{"property": "capture of carriers at a defect's level", "host": "Hf₀.₅Zr₀.₅O₂ in hafnia's polar orthorhombic form, with Hf and Zr in alternate (001) planes", "formula": "HfZrO4", "space_group": "Pc", "defect": "C on a site of O next to N on a site of O", "symbol": "C_O–N_O", "level": "(+1/0)", "lies_on": "site 3 of O's 4 kinds (2 Hf and 2 Zr at a mean 2.19 Å in the crystal) and site 4 of O's 4 kinds (2 Hf and 2 Zr at a mean 2.19 Å in the crystal)", "series": ["Capture at the levels of C_O–N_O in Hf₀.₅Zr₀.₅O₂ in hafnia's polar orthorhombic form, with Hf and Zr in alternate (001) planes", "Capture at the (+1/0) level of C_O in Hf₀.₅Zr₀.₅O₂ in hafnia's polar orthorhombic form, with Hf and Zr in alternate (001) planes, alone and with a neighbouring defect", "Capture at the (+1/0) level of N_O in Hf₀.₅Zr₀.₅O₂ in hafnia's polar orthorhombic form, with Hf and Zr in alternate (001) planes, alone and with a neighbouring defect"], "method": "Every value is calculated by DFT, and not measured, in our plane-wave PAW DFT code. Each is under its method's name: the screened hybrid HSE06; DD-r²SCAN, which is r²SCAN with a share of 1/ε∞ = 0.205 of unscreened exact exchange; the middle-range hybrid HISS; or plain r²SCAN, whose gap is too narrow. The cell has 144 sites, on r²SCAN's lattice, with one mean-value k-point and smooth cutoffs centred on 510 eV (HSE06 and HISS) and 540 eV (DD-r²SCAN and r²SCAN). Each charge's start came from a search of many sites, shapes and spins in r²SCAN and HSE06, on an earlier build. HSE06 relaxed those starts. To find two states that a downhill path joins, one charge's structure is then given the other charge and relaxed. Each method relaxed both states at those spins, and followed each along the line through the minima, with closed shells kept unpolarised. Lower electronic states were searched for at both minima's structures, and not at the other points. The points take a looser SCF tolerance than the default, which moved a test's energy by under 0.2 meV. Where the carrier leaves its orbital on the defect, the difference of the two curves is extended as a straight line. Levels have Kumagai and Oba's correction (Phys. Rev. B 89, 195205), and count from that method's own band edges. The ions beyond the cell are added, as a second vibration that a point charge displaces, to the relaxation energies, Huang–Rhys factors, light, barriers and cross-sections. Cross-sections follow Alkauskas, Yan and Van de Walle (Phys. Rev. B 90, 075202), on each method's anharmonic curves. All take HSE06's electron–phonon coupling with the bands within 26 meV of the edge, uncorrected for the cell's charge, and a point charge's Sommerfeld factor at HSE06's harmonic mean mass. That analysis is by our own code. There is no spin–orbit coupling, dispersion term, vibrational entropy or narrowing of the gap by vibrations.", "lab_check": {"result": "This kind missed most of the marks that were set before it was compared with measurements. Only its levels passed. The figures are HSE06's, mostly for Si, Ge and GaN, and no gate oxide or silicon nitride was checked.", "levels": "Passed in HSE06 and DD-r²SCAN, and missed in the other two. 55 of 57 were found, and missed by 0.13 eV on average (10% of the gap), and by up to 0.67. DD-r²SCAN's missed by 0.13, HISS's by 0.18 and r²SCAN's by 0.28. Differences within a host missed by 0.14 eV, which is 90% of their mean size, though those over 0.2 eV had the right sign in 93% of pairs. The only three in oxides (Ga₂O₃ and ZnO) were all about 0.4 eV too shallow (34 to 71% of their depth). HSE06's gaps of GaN and AlN are 8% too narrow, and the other hybrids' 5 to 16% too wide. Oxides' gaps may be further off.", "relaxation_energies": "Missed. 20 were too large by 0.17 eV on average (53% of the measured mean), as an offset and not a factor, and the other hybrids' were larger still. In GaN about 0.07 eV of that comes from how the measured ones are defined. Changes within a host were good to 28%, and those over 0.1 eV had the right sign in 96% of pairs. Ten phonon energies were 37% too low, largely as they leave out the ions beyond the cell.", "light": "Missed. All 16 energies were too low, by 0.45 eV on average (17%; DD-r²SCAN's missed by 12% and HISS's by 11%) and by up to 1.3 in ZnO, though changes over 0.2 eV within a host all had the right sign. Ten widths in GaN were within 11% on average, but their order was unreliable.", "cross_sections": "Missed badly. 30 of 44 got a value. The 16 that release under three times their relaxation energy were off by a median factor of 10, and by up to 10⁵. The other 14 were off by a median factor of about 6,000, and by up to 10¹⁰ or more, nearly all too low, as were all 7 at attractive centres.", "barriers": "Missed. The cross-sections' own had a value for only 11, which missed by 0.02 eV on average, or as much as their size. Of the 16 classical barriers on the curves, 8 were under 0.1 eV, and the rest were 0.12 to 2.3 eV. So a high barrier or a small cross-section here doesn't show that the real capture is slow."}, "known_error": "A random sample, of 69 levels of 25 defects, was repeated in HSE06 in a cell about twice as large, at one k-point. In gaps over 2 eV the levels moved by 0.3% of the gap on average, the relaxation energies by 1.5% of their mean and the barriers by 5% of theirs. In narrower gaps those were 1.3%, 7% and 27%, the last mostly in a few cases. Cross-sections typically moved under twofold, but at worst by over 10⁵ (in Ge). By the later, fuller set of those repeats, about one in nine distances between the minima, and one in seven Huang–Rhys factors, moved by 10% or more. Searching 26 crossings in all coordinates changed their barriers by about 20% of their mean, and lowered 5 by over 0.1 eV. In a small cell, VASP's HSE06 repeated 172 sums of the two relaxation energies to 0.3% of their mean in the wider gaps, and to 0.5% in the narrower. In one more it ended in another electronic state, and was 55% higher. A barrier that rests on an extended curve is rough. Searching 61 defects again, with three times the random moves, found a lower state at 7 of their 183 stable charges (4%).", "definitions": "Q is the mass-weighted distance along the straight line from the higher charge's minimum (x = 0) to the lower's (x = 1). A charge's relaxation energy is its energy at the other's structure above its own minimum. Its phonon energy is from the cell's curvature along Q about that minimum, and its Huang–Rhys factor counts the phonons in its relaxation. A barrier on the curves is the least classical energy at which the two states meet, with the carrier at its band's edge. Tunnelling or a crossing off the line can make a real activation energy far lower, and a repulsive centre's field adds to it. Marcus's is (released − λ)²/4λ, for the mean relaxation energy λ, where the two are within twofold. A capture is inverted if it releases more than the final charge's relaxation energy. Light's energies are vertical ones, between the level and that band's edge. They're given where they lie in the gap and both charges keep the carrier on the defect, and don't show that it glows. A width is at half height, for a Gaussian. It takes one vibration along the line for all those in the cell, and so is narrower than they would give wherever soft and stiff ones both take part. A cross-section is for direct capture by many phonons alone, into one final structure, and is the coefficient over √(3kT/m), with the density-of-states mass. It leaves out capture through excited or hydrogen-like states, other vibrations, Auger capture and light, so a real one can be far larger. The carrier is taken to be in its band, though many oxides trap holes by themselves. A host's atom between the sites, with an empty site beside it, has sometimes just swung aside by about 1 Å, with its bonds whole. A small v is a vacancy.", "notes_with_values_in_HSE06_unless_they_name_another_method": ["In this host HSE06 traps a hole with no defect, about 0.35 eV from its band's edge. So a defect binds one only by as much as its level is deeper than that."], "band_gap_eV": {"HSE06": 5.62, "DD-r²SCAN": 6.33, "HISS": 6.49, "r²SCAN": 4.47}, "level_above_valence_band_eV": {"HSE06": 3.61, "DD-r²SCAN": 3.94, "HISS": 4.23, "r²SCAN": 2.79}, "distance_between_the_minima_u½Å": {"HSE06": 3.29, "DD-r²SCAN": 3.26, "HISS": 3.32, "r²SCAN": 3.14}, "longest_move_of_an_atom_Å": {"HSE06": 0.17, "DD-r²SCAN": 0.17, "HISS": 0.18, "r²SCAN": 0.17}, "part_of_each_relaxation_energy_from_ions_beyond_the_cell_eV": 0.29, "states": [{"charge": 1, "net_spin_μB": 0, "structure_in_HSE06": "One C lies 0.77 Å from a 4-fold site of O, with 1 N at 1.30 Å, 2 Zr at 2.19 to 2.22 Å, 2 Hf at 2.53 to 2.88 Å and 5 O at 2.60 to 2.84 Å. One N lies 0.53 Å from a 4-fold site of O, with 1 C at 1.30 Å, 2 Zr at 2.16 to 2.20 Å, 2 Hf at 2.40 to 2.74 Å and 4 O at 2.69 to 2.79 Å. Those two atoms are 1.30 Å apart. Of the host's other atoms, these have drawn together: Zr–O from 3.23 to 2.63 Å.", "relaxation_energy_eV": {"HSE06": 1.22, "DD-r²SCAN": 1.28, "HISS": 1.35, "r²SCAN": 1.13}, "phonon_energy_meV": {"HSE06": 27, "DD-r²SCAN": 28, "HISS": 28, "r²SCAN": 27}, "Huang_Rhys_factor": {"HSE06": 38.0, "DD-r²SCAN": 39.0, "HISS": 41.0, "r²SCAN": 35.0}}, {"charge": 0, "net_spin_μB": 1, "structure_in_HSE06": "One C lies 0.60 Å from a 4-fold site of O, with 1 N at 1.43 Å, 2 Zr at 2.19 to 2.20 Å, 2 Hf at 2.38 to 2.61 Å and 4 O at 2.61 to 2.82 Å. One N lies 0.55 Å from a 4-fold site of O, with 1 C at 1.43 Å, 2 Zr at 2.15 to 2.16 Å, 2 Hf at 2.41 to 2.56 Å and 2 O at 2.71 to 2.73 Å. Those two atoms are 1.43 Å apart.", "relaxation_energy_eV": {"HSE06": 1.16, "DD-r²SCAN": 1.21, "HISS": 1.27, "r²SCAN": 1.07}, "phonon_energy_meV": {"HSE06": 27, "DD-r²SCAN": 28, "HISS": 28, "r²SCAN": 27}, "Huang_Rhys_factor": {"HSE06": 36.0, "DD-r²SCAN": 37.0, "HISS": 38.0, "r²SCAN": 33.0}}], "electron_capture": {"reaction": "C_O–N_O(+1) + e⁻ → C_O–N_O(0)", "centre": "attractive", "energy_released_eV": {"HSE06": 2.01, "DD-r²SCAN": 2.39, "HISS": 2.27, "r²SCAN": 1.68}, "barrier_rests_on_an_extended_curve_in": "DD-r²SCAN and HISS", "Marcus's_barrier_eV": {"HSE06": 0.14, "DD-r²SCAN": 0.27, "HISS": 0.17, "r²SCAN": 0.08}, "emitted_light_eV": {"HSE06": 0.86, "DD-r²SCAN": 1.18, "HISS": 0.99, "r²SCAN": 0.61}, "its_width_at_0_K_eV": {"HSE06": 0.49, "DD-r²SCAN": 0.5, "HISS": 0.51, "r²SCAN": 0.48}, "absorbed_light_that_frees_the_carrier_eV": {"HSE06": 3.23, "DD-r²SCAN": 3.67, "HISS": 3.62, "r²SCAN": 2.81}, "doubts_on_the_cross_section": "With the coupling at C_O–N_O(+1) instead, HSE06 gives 3.1e-17 cm². An attractive centre often captures much faster through its hydrogen-like states.", "direct_multiphonon_cross_section_at_300_K_cm²": {"HSE06": 3.2e-16, "DD-r²SCAN": 7.4e-18, "HISS": 1.1e-16, "r²SCAN": 2.5e-15}, "its_range_among_the_hybrids_in_decades": 1.6, "in_HSE06": {"coupling_eV_per_u½Å": 0.011, "coupling_taken_at": "C_O–N_O(0)", "Sommerfeld_factor_at_300_K": 9.2, "coefficient_at_300_K_cm³_per_s": 2.7e-09, "cross_section_cm²": {"150 K": 2e-16, "450 K": 5.5e-16}, "its_activation_energy_near_300_K_eV": 0.03}}, "hole_capture": {"reaction": "C_O–N_O(0) + h⁺ → C_O–N_O(+1)", "centre": "neutral", "energy_released_eV": {"HSE06": 3.61, "DD-r²SCAN": 3.94, "HISS": 4.23, "r²SCAN": 2.79}, "Marcus's_barrier_eV": {"HSE06": 1.23, "DD-r²SCAN": 1.47, "HISS": 1.62, "r²SCAN": 0.64}, "emitted_light_eV": {"HSE06": 2.38, "DD-r²SCAN": 2.66, "HISS": 2.88, "r²SCAN": 1.65}, "its_width_at_0_K_eV": {"HSE06": 0.52, "DD-r²SCAN": 0.53, "HISS": 0.55, "r²SCAN": 0.5}, "absorbed_light_that_frees_the_carrier_eV": {"HSE06": 4.76, "DD-r²SCAN": 5.15, "HISS": 5.5, "r²SCAN": 3.86}, "doubts_on_the_cross_section": "The coupling along the line is very weak, as it is where symmetry forbids it, so other vibrations, or a band just past the edge, may carry the capture.", "direct_multiphonon_cross_section_at_300_K_cm²": {"HSE06": "under 1e-24", "DD-r²SCAN": "under 1e-24", "HISS": "under 1e-24", "r²SCAN": 3e-24}, "in_HSE06": {"coupling_eV_per_u½Å": 0.0005, "coupling_taken_at": "C_O–N_O(+1)", "Sommerfeld_factor_at_300_K": 1.0}}, "agreement_between_methods": {"the_level_lies": {"in the gap's upper half": "HSE06, DD-r²SCAN, HISS and r²SCAN"}, "the_lower_barrier_on_the_curves_is": {"the electron's": "HSE06, DD-r²SCAN, HISS and r²SCAN"}, "the_electron's_capture_is": {"inverted": "HSE06, DD-r²SCAN, HISS and r²SCAN"}, "the_hole's_capture_is": {"inverted": "HSE06, DD-r²SCAN, HISS and r²SCAN"}, "range_of_λ_among_the_hybrids_as_percent_of_its_mean": 10}, "atoms_in_HSE06": {"orbital_that_takes_the_carrier": "By Löwdin's projections at x = 0.5 and one k-point, which can make like atoms differ, it has 41% on C1 (mostly p), 17% on N1 (mostly p), 7% on Hf2 (mostly d) and 6% on Hf4 (mostly d), and 2% on the half of the atoms that is furthest from the defect.", "bonds_and_near_distances_that_change_most_Å_from_+1_to_0": ["Hf4–C1 2.878 → 2.606", "Hf3–N1 2.744 → 2.559", "Hf2–C1 2.530 → 2.380", "Zr2–O6 2.629 → 2.767", "C1–N1 1.303 → 1.426", "Hf3–O7 2.044 → 2.119"], "columns": "atom | place at x = 0, in Å from the defect's middle | move to x = 1, in Å | moments at x = 0 and 1, in μB | Bader charges likewise", "nearest_atoms": ["C1 | 0.13 0.10 -0.63 | -0.03 -0.04 -0.16 | 0.00 0.42 | -0.17 -0.75", "N1 | -0.13 -0.10 0.63 | 0.08 0.07 -0.01 | 0.00 0.16 | -1.57 -1.52", "Zr1 | -1.72 1.16 -0.12 | 0.02 -0.05 -0.02 | 0.00 0.02 | 2.56 2.57", "Zr2 | 1.39 -1.59 0.07 | -0.03 0.04 -0.05 | 0.00 0.03 | 2.58 2.58", "Hf1 | -1.20 -1.37 2.36 | 0.01 0.02 -0.06 | 0.00 0.03 | 2.79 2.77", "Hf2 | 1.48 0.96 -2.59 | -0.03 -0.01 0.05 | 0.00 0.09 | 2.75 2.72", "O1 | 1.94 1.95 -0.81 | 0.07 0.06 0.01 | 0.00 0.03 | -1.35 -1.36", "O2 | -0.57 -2.40 -0.88 | -0.02 -0.07 0.05 | 0.00 0.03 | -1.36 -1.36", "O3 | 0.54 -2.43 1.79 | 0.03 0.03 0.00 | 0.00 0.00 | -1.37 -1.38", "Hf3 | 1.55 1.07 2.46 | -0.04 -0.06 -0.10 | 0.00 0.03 | 2.77 2.76", "O4 | 2.55 -0.33 1.22 | 0.05 -0.04 -0.03 | 0.00 0.00 | -1.38 -1.38", "O5 | -2.82 -0.36 1.16 | 0.01 0.00 -0.01 | 0.00 0.00 | -1.39 -1.39", "Hf4 | -1.23 -1.50 -2.61 | 0.06 0.06 0.09 | 0.00 0.07 | 2.76 2.74", "O6 | 3.08 -2.96 1.54 | 0.04 -0.04 0.04 | 0.00 0.00 | -1.40 -1.40", "O7 | 2.00 2.00 4.23 | -0.03 -0.03 -0.03 | 0.00 0.00 | -1.36 -1.37"]}, "curves_in_HSE06": {"columns": "x | Q in u½Å | the cell's energy in eV above its own minimum, of C_O–N_O(+1) | of C_O–N_O(0). Brackets mark a point that the curve leaves out, as one charge's electrons are changing their state there or before it, and a dash one that wasn't obtained.", "points": ["-1.72 | -5.66 | 2.580 | –", "-1.24 | -4.10 | 1.389 | –", "-0.81 | -2.65 | 0.594 | (2.443)", "-0.39 | -1.27 | 0.138 | 1.602", "0.00 | 0.00 | 0.000 | 0.869", "0.25 | 0.82 | 0.058 | 0.500", "0.50 | 1.65 | 0.234 | 0.226", "0.75 | 2.47 | 0.528 | 0.058", "1.00 | 3.29 | 0.937 | 0.000", "1.39 | 4.58 | 1.810 | 0.147", "1.79 | 5.89 | 2.976 | 0.609", "2.19 | 7.20 | 4.410 | 1.410", "2.60 | 8.54 | 6.131 | 2.613"]}, "host_crystal": {"primitive_cell_Å": ["0.0000 5.0511 0.0000", "-0.0077 0.0000 5.0781", "5.2654 0.0000 -0.0080"], "supercell_matrix": [[-2, 1, -1], [1, -2, -1], [-1, -2, 1]], "nearest_image_Å": 12.5, "means_over_directions_in_r²SCAN": {"optical_permittivity": 4.88, "static_permittivity": 23.6, "mean_longitudinal_optical_phonon_meV": 83}, "masses_of_one_band_and_valley_in_HSE06": {"electron": {"density_of_states": 1.8, "harmonic_mean": 1.8}, "hole": {"density_of_states": 2.5, "harmonic_mean": 1.7}}}, "run_times": ["HSE06 relaxation and search for lower electronic states in our DFT code, 3 runs (144 atoms): 30 to 34 s each on one H100.", "HSE06 in our DFT code: both charges' relaxations, the points of both curves, and the searches for lower electronic states (144 atoms): 248 s on one H100.", "HSE06 relaxation of the perfect supercell, and band edges in the primitive cell, in our DFT code (144 atoms): 24 s on one H200.", "HSE06 electron–phonon couplings with the band edges in our DFT code (144 atoms): 155 s on one H100.", "DD-r²SCAN in our DFT code: both charges' relaxations, the points of both curves, and the searches for lower electronic states (144 atoms): 250 s on one H100.", "DD-r²SCAN relaxation of the perfect supercell, and band edges in the primitive cell, in our DFT code (144 atoms): 24 s on one H200.", "HISS in our DFT code: both charges' relaxations, the points of both curves, and the searches for lower electronic states (144 atoms): 324 s on one H100.", "HISS relaxation of the perfect supercell, and band edges in the primitive cell, in our DFT code (144 atoms): 34 s on one H200.", "r²SCAN in our DFT code: both charges' relaxations, the points of both curves, and the searches for lower electronic states (144 atoms): 1,316 s on 32 vCPUs (Intel Xeon 6975P-C).", "r²SCAN relaxation of the perfect supercell, and band edges in the primitive cell, in our DFT code (144 atoms): 17 s on 32 vCPUs (AMD EPYC)."]}